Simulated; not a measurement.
{"material": "amorphous Sb₃₃Te₅₂Se₁₅", "family": "selector and phase-change alloys", "design": {"base": "Te", "second": "Sb", "second_percent": 33, "third": "Se", "third_percent": 15, "fourth": null, "fourth_percent": 0}, "nominal_atomic_percent": {"Sb": 33.0, "Se": 15.0, "Te": 52.0}, "method": "One cell of this glass, which learned potentials quenched from the melt and DFT then relaxed. One cell's values scatter about the glass's. The melts were cooled under a load, which was chosen to bring six trial glasses near their measured densities. So fast a quench leaves more disorder than a real glass has, and the composition may really crystallise or unmix. The cells were relaxed in r²SCAN+rVV10 at one k-point, without spin, first by VASP and then more tightly by our DFT code, which moved this cell's atoms by up to 0.77 Å. The density, the neighbours, the spectrum and HSE06's levels are our DFT code's, of the cells as it left them. The moduli, the formation energy and any dielectric constant are VASP's, of the cells as VASP had left them. A cell counts as relaxed if no force is over 0.15 eV/Å. A learned potential proposes how the ions follow a strain or a field, and directions in which it slides are pinned. That can leave one cell's modulus a fifth too high. The moduli are Voigt's averages, an upper bound. Neighbours are counted within 0.4 Å of the sum of their covalent radii but not across four-membered rings, and their means are over the atoms. The mean bond length averages each kind of bond's median. The formation energy is from the elements' crystals and molecules, whose runs had their own cutoff and k-meshes, with no correction. The electrons' responses are plain r²SCAN's. The spectrum is our DFT code's, of independent electrons on a 2×2×2 mesh, with the empty bands raised by HSE06's shift. Tauc's line is fitted where α is 100,000 to 400,000 per cm. The index is at 1550 nm, from that spectrum alone. The index leaves out the defects' absorption, below the Tauc gap or under 0.25 eV in r²SCAN. From that cut up to the foot of the range of Tauc's fit, or to 0.2 eV above the cut if that is higher, ε₂ is capped by a curve of Tauc's form, (1 − cut/E)², which is scaled to meet the spectrum there, so that ε₂ falls to zero with no step. That shape is a choice. The cut, and the share of ε₂ that the cap keeps, are the whole glass's. A nearly gapless cell's index can be a fifth from the others'. In plain r²SCAN this cell's gap is 0.77 eV at Γ, but 0.62 eV on the spectrum's mesh, so a gap at Γ overstates its band gap.", "check_against_measurements": {"summary": "Against measurements on chalcogenide films and glasses, this method's mean error, and its root-mean-square error in a change, were: density 3% low and 4% (32 cases, and 1 with no value); Young's modulus 14% low and 20% (32 cases); index 7% high and 11% (18 cases); dielectric constant κ 4% high and 24% (8 cases, and 2 with no value); Tauc gap 22% low and 29% (27 cases). Over amorphous materials of all sorts, they were 1% high and 2% for 50 bond lengths, and 1% high and 13% for 53 coordination numbers. Between like materials the Tauc gap did no better than predicting no change. There were too few cases to judge dielectric constant κ. No formation energy or thermal conductivity was compared. The check didn't have the cap on the spectrum, or our DFT code's relaxation, spectra and levels, so the errors with those are untested.", "properties": {"density": {"bar": "met", "least_change_taken_as_resolved": "10%"}, "Young's modulus": {"bar": "missed, with an error in a change of 20%, against a bar of 13% and 44% for predicting no change", "least_change_taken_as_resolved": "22%"}, "refractive index": {"bar": "missed, with an error in a change of 11%, against a bar of 3.5% and 22% for predicting no change", "least_change_taken_as_resolved": "13%"}, "mean bond length": {"bar": "missed, with an error in a change of 2.7% among films, against a bar of 2% and 22% for predicting no change", "least_change_taken_as_resolved": "4%"}, "mean coordination number": {"bar": "missed, with an error in a change of 13% (15% among films), against a bar of 10% and 69% for predicting no change", "least_change_taken_as_resolved": "17%"}}, "failed": {"Tauc gap, between like materials": "an error in a change of 29%, against a bar of 9% and 24% for predicting no change"}}, "atoms_in_the_cell": {"Sb": 34, "Se": 15, "Te": 53}, "density_g_per_cm3": 5.662, "youngs_modulus_gpa": null, "mean_coordination": 2.569, "mean_bond_length_angstrom": 2.829, "formation_energy_ev_per_atom": -0.03, "refractive_index": 4.324, "tauc_gap_ev": 0.884, "bulk_modulus_gpa": null, "shear_modulus_gpa": null, "hse06_gap_between_levels_at_gamma_ev": 1.041, "failures": ["It gave no response to a field. The electrons didn't reach self-consistency."], "structure_from_the_learned_potential": {"cubic_cell_side_angstrom": 14.996, "positions_angstrom": {"Sb": [[4.965, 2.133, 6.131], [4.376, 5.749, 4.904], [11.335, 7.052, 3.147], [6.327, 12.813, 0.987], [7.089, 0.139, 4.362], [13.047, 2.254, 12.365], [13.707, 9.908, 13.27], [7.868, 7.466, 0.744], [14.224, 11.854, 6.408], [1.889, 2.096, 9.178], [4.558, 5.168, 10.071], [10.553, 13.7, 5.781], [8.486, 5.645, 10.491], [2.99, 8.717, 12.242], [10.201, 4.042, 0.861], [9.596, 10.31, 11.706], [11.728, 8.796, 7.183], [13.772, 1.712, 1.917], [5.347, 0.799, 13.421], [0.461, 5.768, 10.336], [3.366, 1.265, 2.53], [6.409, 12.178, 11.46], [10.518, 10.977, 0.251], [6.281, 4.462, 13.827], [0.917, 8.542, 6.713], [14.351, 5.359, 5.067], [1.619, 1.462, 13.875], [2.18, 7.125, 0.669], [12.9, 14.972, 9.108], [2.548, 11.727, 0.89], [7.926, 10.037, 8.323], [3.795, 12.368, 7.881], [11.766, 13.809, 12.771], [9.317, 2.11, 8.312]], "Se": [[8.554, 12.164, 9.699], [2.695, 3.628, 11.185], [8.985, 5.992, 2.626], [4.249, 12.601, 2.648], [5.824, 5.877, 1.023], [8.77, 5.145, 13.606], [14.811, 3.301, 14.028], [1.323, 6.922, 13.195], [1.011, 10.49, 2.722], [14.241, 14.927, 12.413], [5.362, 6.38, 12.311], [9.801, 8.496, 9.747], [10.79, 8.853, 13.834], [10.835, 0.422, 10.763], [5.113, 3.348, 3.788]], "Te": [[13.278, 7.656, 10.885], [2.081, 11.058, 5.65], [3.095, 0.223, 5.283], [9.679, 10.52, 6.042], [7.57, 14.284, 7.062], [12.471, 11.51, 11.168], [0.565, 2.874, 5.558], [10.476, 9.829, 2.861], [4.951, 8.831, 6.188], [14.131, 0.486, 4.455], [6.16, 11.734, 6.29], [11.673, 12.488, 8.062], [14.182, 2.812, 9.584], [3.344, 4.335, 7.176], [11.966, 5.645, 12.308], [0.528, 14.317, 7.485], [12.424, 5.626, 0.147], [12.721, 12.937, 3.937], [13.158, 12.034, 0.14], [11.401, 0.002, 1.613], [10.644, 6.471, 5.915], [4.504, 8.829, 3.358], [10.733, 4.405, 9.293], [1.084, 12.637, 9.754], [9.374, 1.736, 3.967], [1.292, 11.018, 12.559], [3.169, 3.432, 0.255], [13.619, 9.142, 4.999], [6.589, 0.635, 0.942], [12.048, 3.791, 3.209], [4.047, 9.253, 0.25], [14.899, 8.773, 1.143], [10.787, 1.495, 14.352], [6.879, 9.645, 12.643], [4.995, 14.83, 9.197], [14.701, 10.112, 8.845], [1.463, 3.363, 2.751], [4.682, 10.478, 9.82], [14.041, 6.25, 7.781], [11.694, 1.313, 6.855], [7.595, 7.587, 5.969], [1.105, 14.768, 1.139], [6.799, 3.245, 10.352], [8.275, 12.892, 3.17], [2.702, 14.891, 10.843], [8.346, 3.45, 5.956], [7.227, 9.409, 2.813], [4.28, 13.168, 13.521], [2.518, 7.583, 9.568], [7.783, 0.448, 11.99], [1.791, 6.752, 4.2], [7.001, 5.742, 7.996], [8.686, 13.207, 13.433]]}}, "structure_relaxed_by_dft": {"cubic_cell_side_angstrom": 15.247, "positions_angstrom": {"Sb": [[4.802, 2.215, 5.985], [4.44, 5.878, 5.261], [11.58, 7.3, 3.032], [6.405, 12.981, 1.252], [6.898, 0.007, 4.799], [13.012, 2.424, 12.409], [13.954, 10.284, 13.225], [8.073, 7.688, 0.582], [14.73, 11.937, 6.504], [2.101, 1.669, 9.189], [4.628, 5.128, 10.103], [10.522, 14.419, 5.888], [8.485, 5.826, 10.643], [3.093, 9.064, 12.071], [10.379, 4.188, 0.795], [9.881, 10.489, 12.242], [12.433, 8.165, 7.371], [13.567, 1.75, 1.843], [5.433, 0.697, 13.906], [1.047, 5.408, 12.204], [3.22, 1.535, 2.181], [6.651, 12.284, 11.922], [10.936, 11.181, 0.448], [6.408, 4.628, 13.955], [1.004, 8.547, 6.894], [14.629, 5.617, 4.74], [1.562, 1.796, 13.767], [2.179, 7.432, 0.761], [13.256, 0.133, 9.374], [2.534, 11.906, 1.012], [8.424, 9.895, 8.93], [3.779, 12.42, 8.25], [12.019, 14.141, 12.91], [9.372, 2.305, 8.478]], "Se": [[8.847, 12.133, 10.106], [3.2, 3.137, 11.115], [9.233, 6.263, 2.504], [4.209, 12.903, 2.718], [6.033, 6.096, 0.872], [8.798, 5.581, 13.526], [14.835, 3.503, 14.045], [0.812, 7.489, 13.785], [1.112, 10.667, 2.91], [14.347, 0.049, 12.443], [5.061, 6.303, 12.462], [10.257, 8.599, 10.43], [11.18, 9.042, 14.321], [11.071, 0.428, 10.867], [5.17, 3.773, 3.897]], "Te": [[13.974, 6.712, 11.159], [2.257, 10.994, 5.937], [2.848, 0.499, 4.84], [10.115, 10.495, 6.692], [7.58, 14.66, 7.507], [12.638, 11.871, 11.242], [0.63, 3.065, 5.043], [10.859, 10.076, 3.032], [5.318, 9.121, 6.25], [14.257, 0.734, 4.428], [6.252, 11.773, 6.844], [11.738, 12.539, 7.746], [14.655, 2.663, 9.566], [3.189, 4.278, 7.251], [11.898, 5.533, 12.581], [0.635, 14.415, 7.551], [12.568, 5.809, 0.087], [12.46, 13.544, 3.978], [13.561, 12.277, 15.207], [11.619, 14.962, 1.629], [10.792, 6.507, 5.682], [4.726, 9.172, 3.395], [10.783, 4.62, 9.484], [1.052, 12.815, 9.993], [9.142, 1.596, 4.176], [1.395, 11.334, 12.653], [3.09, 3.894, 14.961], [13.961, 9.128, 5.167], [6.792, 0.541, 1.124], [11.86, 3.639, 3.194], [4.074, 9.503, 0.325], [15.19, 9.111, 1.255], [11.142, 1.735, 14.522], [7.159, 9.716, 13.009], [5.086, 14.941, 9.202], [14.744, 10.237, 8.814], [1.563, 3.789, 2.279], [4.737, 10.414, 10.111], [14.364, 5.94, 7.524], [11.877, 1.431, 7.104], [7.965, 7.884, 5.85], [1.224, 0.039, 0.744], [6.96, 3.382, 10.433], [8.057, 12.961, 3.656], [2.69, 14.894, 11.112], [8.325, 3.557, 6.113], [7.393, 9.595, 2.738], [4.485, 13.286, 13.88], [2.057, 7.316, 10.072], [7.787, 0.484, 12.339], [1.934, 6.958, 4.287], [7.216, 6.011, 7.817], [8.723, 13.458, 13.677]]}}, "structure_as_vasp_had_left_it": {"cubic_cell_side_angstrom": 15.197, "positions_angstrom": {"Sb": [[4.86, 2.154, 5.988], [4.506, 5.824, 5.083], [11.521, 6.968, 3.147], [6.369, 12.953, 1.124], [6.933, 0.045, 4.606], [12.971, 2.481, 12.358], [13.874, 10.144, 13.244], [8.044, 7.594, 0.833], [14.656, 12.108, 6.393], [2.056, 1.895, 9.258], [4.691, 5.207, 10.154], [10.557, 14.325, 5.737], [8.651, 5.669, 10.648], [3.084, 8.996, 12.14], [10.017, 3.999, 0.761], [9.825, 10.452, 12.136], [12.371, 8.325, 7.389], [13.809, 1.745, 1.808], [5.38, 0.767, 13.777], [0.703, 5.616, 11.515], [3.17, 1.357, 2.269], [6.602, 12.267, 11.901], [10.837, 11.083, 0.388], [6.313, 4.542, 14.089], [1.021, 8.729, 6.675], [14.614, 5.557, 4.863], [1.539, 1.761, 13.764], [2.165, 7.26, 0.677], [13.204, 0.116, 9.362], [2.512, 11.752, 1.029], [8.257, 9.974, 8.8], [3.848, 12.364, 8.175], [11.986, 14.045, 12.856], [9.37, 2.182, 8.397]], "Se": [[8.759, 12.164, 10.075], [3.054, 3.396, 11.233], [9.093, 6.072, 2.706], [4.229, 12.781, 2.695], [5.955, 6.026, 1.048], [8.812, 5.306, 13.767], [14.844, 3.519, 13.939], [0.968, 7.385, 13.488], [1.043, 10.47, 2.854], [14.294, 0.103, 12.365], [5.273, 6.337, 12.523], [10.088, 8.585, 10.278], [11.195, 8.966, 14.152], [11.014, 0.419, 10.836], [5.115, 3.611, 3.8]], "Te": [[13.576, 7.25, 11.068], [2.171, 11.219, 5.614], [2.878, 0.378, 4.986], [10.087, 10.516, 6.629], [7.554, 14.499, 7.313], [12.62, 11.782, 11.189], [0.621, 3.004, 5.276], [10.689, 9.872, 2.893], [5.218, 9.005, 6.316], [14.22, 0.683, 4.414], [6.282, 11.747, 6.679], [11.639, 12.567, 7.757], [14.504, 2.753, 9.513], [3.37, 4.313, 7.256], [11.892, 5.707, 12.63], [0.654, 14.489, 7.609], [12.378, 5.497, 0.374], [12.5, 13.452, 3.838], [13.479, 12.192, 0.011], [11.642, 15.088, 1.501], [10.727, 6.46, 5.97], [4.676, 9.036, 3.511], [10.867, 4.349, 9.484], [1.136, 12.826, 9.992], [9.163, 1.717, 4.098], [1.396, 11.259, 12.633], [3.096, 3.721, 15.139], [13.838, 9.234, 5.093], [6.726, 0.578, 1.056], [12.044, 3.836, 3.111], [4.06, 9.348, 0.339], [15.095, 8.938, 1.064], [10.989, 1.709, 14.401], [7.143, 9.75, 13.098], [5.067, 14.87, 9.112], [14.843, 10.397, 8.707], [1.512, 3.625, 2.469], [4.774, 10.438, 10.129], [14.418, 6.143, 7.604], [11.876, 1.395, 7.019], [7.99, 7.799, 5.99], [1.076, 15.134, 0.79], [6.938, 3.329, 10.368], [8.177, 13.004, 3.463], [2.765, 14.976, 11.068], [8.304, 3.549, 6.085], [7.365, 9.569, 2.866], [4.374, 13.316, 13.818], [2.19, 7.46, 9.867], [7.745, 0.483, 12.238], [1.964, 6.881, 4.189], [7.278, 5.946, 8.034], [8.731, 13.46, 13.652]]}}, "notes_on_the_results": {"why_null": "Values of youngs_modulus_gpa, bulk_modulus_gpa and shear_modulus_gpa that aren't known to be sound are left out."}, "run_times": ["melt and quench on a learned NEP in LAMMPS, and an anneal on PET-MAD-S 1.6, 6 runs (98 to 102 atoms): 712 to 937 s each on 4 vCPUs (Intel Xeon).", "r²SCAN+rVV10 relaxation in our DFT code, 6 runs (98 to 102 atoms): 104 to 556 s each on 8 vCPUs (AMD EPYC, Intel Xeon).", "r²SCAN optical spectrum and HSE06 levels in our DFT code, 6 runs (98 to 102 atoms): 127 to 241 s each on 16 vCPUs (AMD EPYC, Intel Xeon)."]}